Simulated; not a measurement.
{"formula": "Cs2LiGaF6", "space_group": "P-3m1", "property": "effective masses", "method": {"name": "r²SCAN without spin–orbit coupling or phonons, as the bare bands' conductivity masses, averaged over each edge's carriers at 300 K", "program": "The DFT code and BoltzTraP2 26.3.1", "known_error": "We have no test on bands as narrow as its holes', whose masses depend strongly on the functional, and whose real carriers often hop as small polarons, while in our tests the electrons' masses of 12 semiconductors were 8% off HSE06's."}, "notes": ["A carrier's mass is the harmonic mean over directions.", "The distance to the next band is the least at one k-point, among the states within 0.1 eV of the edge.", "Values are capped at 50 mₑ. A heavier mass is only rough, and the interpolation's noise can make it far too light.", "The remaining notes are on the crystal's structure and ground state.", "The gap of a halide in r²SCAN is typically 25 to 35% too narrow, by our tests."], "structure": {"cell": {"a": 6.231, "c": 5.047}, "sites": [["Cs", "2d", "1/3", "2/3", 0.2276], ["Li", "1a", 0, 0, 0], ["Ga", "1b", 0, 0, 0.5], ["F", "6i", 0.1388, 0.8612, 0.731]], "relaxed_in": "r²SCAN", "starting_structure": "a measured one from the Crystallography Open Database"}, "values": {"electron_mass_mₑ": 0.52, "electron_masses_by_direction_mₑ": {"in the ab plane": 0.54, "along c": 0.5}, "electron_density_of_states_mass_mₑ": 0.52, "effective_density_of_conduction_states_at_300_K_per_cm3": 9.3e+18, "conduction_bottom_at": "Γ", "distance_to_the_next_conduction_band_eV": 1.82, "hole_mass_mₑ": 19, "hole_masses_by_direction_mₑ": {"in the ab plane": "over 50", "along c": 8.5}, "hole_density_of_states_mass_mₑ": 20, "effective_density_of_valence_states_at_300_K_per_cm3": 2.2e+21, "valence_top_at": "Γ", "distance_to_the_next_valence_band_eV": 0.0}, "ground_state": {"method": "r²SCAN", "program": "dft", "energy_above_hull_meV_per_atom": 0, "magnetic_order": "none"}, "notes_on_the_results": {"notes": ["Holes, whose edge lies at Γ: 54 mₑ in the ab plane and 8.53 along c, with a harmonic mean of 19.4. Their density-of-states mass, with all bands and valleys, is 20.0 mₑ. At the edge's own wavevector, the next band lies 0.13 eV lower. Among the states within 0.1 eV of the edge, that vertical distance falls to zero."]}, "run_times": {"this_property": ["r²SCAN single point with band energies, 4 runs (10 atoms, 80 k-points): from 5 s (bands at 1 k-point) to 10 s (bands at 53 k-points) on 4 vCPUs, summing to 34 s.", "r²SCAN single point with band energies, 2 runs (10 atoms, 80 k-points, bands at 320 k-points): 6 to 7 s each on 16 vCPUs (AMD EPYC).", "BoltzTraP2, band interpolation and Boltzmann transport (10 atoms, 10 bands, 159 irreducible k-points): 7 s on 4 vCPUs (Intel Xeon).", "Together these used 6.2 vCPU-minutes."]}}